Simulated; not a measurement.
{"formula": "LaRhO3", "space_group": "Pnma", "property": "point defect", "of": {"defect": "interstitial La"}, "method": {"name": "r²SCAN supercell at one k-point, searched from several starting structures in PBEsol, corrected for its size, and set against HSE06's band edges", "program": "VASP 6.6.1, with our DFT code for the band edges and the permittivity, and pydefect 0.10.1 for the correction", "known_error": "This sort of defect wasn't checked systematically, but donors' levels deeper than 0.1 eV were 0.4 eV from measured ones on average, and anion vacancies' 0.6 eV; formation energies were 0.5 eV off for Schottky and Frenkel pairs, nearly all in halides, and a like calculation of neutral oxygen vacancies was 0.8 eV off."}, "notes": ["Charges from +3 to +1 were calculated, in a supercell of 80 atoms whose images lie 11.0 Å apart. There, at one mean-value k-point, away from Γ, VASP relaxed seven defect structures with PBEsol, and then, with r²SCAN, the best at each charge that the defect held. A relaxation stops, often at its first step in the second functional, once it is predicted to gain under 4 meV more in the first or 8 meV in the second, and that gain is counted. One that runs out of steps may have up to 50 meV left. The size correction (after Kumagai and Oba) uses a static permittivity of 21 to 22 by axis.", "Where La has a partly filled d or f shell, its levels are less sure, since r²SCAN misplaces such a shell.", "O₂ is taken as no richer than at 1000 K and 1 bar, and all else is at 0 K."], "caution": "Some of these results are doubtful; see the notes after them.", "values": {"host_band_gap_eV": 2.13, "stable_charges": [3, 2], "further_charges_may_be_stable": true, "transition_levels": [{"charges": "+3/+2", "above_valence_band_eV": null, "below_conduction_band_eV": null}], "formation_energy_with_fermi_level_at_valence_band_top_eV": {"+3": 4.83, "+2": null}, "formation_energy_with_fermi_level_in_mid_gap_eV": 8.03, "growth_for_these_energies": {"favours_the_defect": "most", "chemical_potentials_from_elements_at_0_K_eV": {"La": -6.47}, "in_equilibrium_with": ["elemental Rh", "solid La₂O₃ from the Materials Project"]}, "opposite_growth": {"chemical_potentials_from_elements_at_0_K_eV": {"La": -7.98}, "in_equilibrium_with": ["O₂ gas at 1000 K and 1 bar", "solid RhO₂ from the Materials Project"], "adds_to_formation_energy_eV": 1.51}, "unpaired_electrons": {"+3": 0, "+2": 1}}, "structure": {"cell": {"a": 5.751, "b": 7.904, "c": 5.516}, "sites": [["La", "4c", 0.0616, 0.25, 0.4843], ["Rh", "4a", 0, 0, 0], ["O", "4c", 0.4759, 0.25, 0.5966], ["O", "8d", 0.2004, 0.5493, 0.6951]], "relaxed_in": "r²SCAN", "starting_structure": "a measured one from the Crystallography Open Database"}, "ground_state": {"method": "r²SCAN", "program": "our DFT code", "energy_above_hull_meV_per_atom": 0, "magnetic_order": "none"}, "notes_on_the_results": {"notes": ["Aligned by the mean electrostatic potential, HSE06's valence-band top lies 1.00 eV below r²SCAN's, and its conduction-band bottom 0.32 eV above r²SCAN's, whose gap is 0.81 eV with the supercell's settings. Unless it is said below, a deep level stays put while those edges move, so its depth changes by that edge's shift.", "It isn't known whether the defect can turn negative.", "At a charge of +3, it has 6 O at 2.25 to 2.48 Å and 1 La at 2.72 Å, and one La atom has moved 1.1 Å away from it. At a charge of +2 the defect has the localised electron. 36% of its orbital is on one Rh, with 24% in all on three more Rh nearby. The first Rh's 6 bonds to O, of 2.01 to 2.13 Å, lengthen by between 0.00 and 0.06 Å.", "From its element at 0 K, whatever else that would form, it costs 6.47 eV less.", "The following capture's numbers are only for information, and aren't settled, since the energy of one of its two charges isn't. At a charge of +2 the defect can capture a hole from the valence-band top, which frees 1.64 eV. The atoms then move, by 1.9 amu^½ Å in mass-weighted distance, and give 0.25 eV to phonons, so the emission peaks at 1.40 eV. Of that relaxation, 0.07 eV is the correction for the cell's size, mostly for the ions' polarisation beyond it. The motion and its forces are only those within the cell. By the forces that set off that motion, the phonons' mean energy is 48 meV, and so the Huang–Rhys factor is 5.1. That makes the band 0.26 eV wide at half its height in the cold, and 0.30 eV at 300 K. The two states' parabolas cross 2.0 eV up, which is the classical barrier to capture without light. Any error in HSE06's gap passes into these energies.", "At a charge of +2 the electron is loosely trapped. In our tests such ones came out up to 1.1 eV deeper than in HSE06, so that charge's energy and levels aren't settled. Whether a charge more negative than +2 is stable isn't known, since that turns on an energy that this method can't give.", "These numbers aren't settled, and are only for information. With the Fermi level at the valence-band top, the formation energy came out at 6.48 eV at a charge of +2, 8.38 eV or less at +1 and 10.43 eV or less at 0. A bound isn't a run's energy, but that of the next charge with a weakly bound carrier added. A localised carrier's energy is from an orbital of the distorted cell without it, and moves with its band edge from r²SCAN to HSE06. Counted from the valence-band top, the runs put the level (+3/+2) at 1.64 eV.", "The size correction reaches 1.7 eV, so the energy at a charge of +3 is less sure. Only its likeliest places were calculated, so a lower one may have been missed. Only the nearest neighbours are listed, so longer bonds may be left out.", "The remaining notes are on the crystal's structure and ground state.", "Learned potentials relaxed some other structures of this formula and put them higher, and DFT didn't calculate them, so one may still be lower.", "In our tests on compounds of Rh, Ir, Pd, Pt or Au with oxygen or a halogen, so narrow a gap in r²SCAN was typically 45 to 65% narrower than HSE06's, which may itself be too wide."]}, "run_times": {"this_property": ["Our DFT code, r²SCAN single point (20 atoms, 36 k-points): 9 s on 4 vCPUs (AMD EPYC).", "Our DFT code, HSE06 single point with band energies (20 atoms, 64 k-points, bands at 1 k-point): 3.4 min on 16 vCPUs (AMD EPYC).", "Our DFT code, r²SCAN single point with band energies (20 atoms, 90 k-points, bands at 4 k-points): 16 s on 4 vCPUs (AMD EPYC).", "Our DFT code, r²SCAN DFPT Γ-point phonons, permittivity and Born charges with their ground state (20 atoms, 96 k-points, further k-points of its own for the field's response): 2.0 min on 16 vCPUs (AMD EPYC).", "pydefect, finite-size charge corrections, 13 runs: 2 to 5 s each on 4 vCPUs (AMD EPYC), summing to 37 s.", "Its runs, timed or not, include those on the perfect crystal, and any on an element, but not those behind its hull of competing phases."]}}